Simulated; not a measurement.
{"formula": "Sc3InO", "space_group": "Pm-3m", "property": "surface energy and work function", "of": {"face": "(1 1 1)", "terminations": ["O, with Sc3In at 1.28 Å beneath it as cut", "Sc3In, with O at 1.28 Å beneath it as cut"]}, "method": {"name": "r²SCAN on a slab", "program": "dft", "known_error": "In our r²SCAN tests, work functions were 0.2 eV too low on average and up to 0.7 (37 faces of 16 crystals), and five elements' mean surface energies within 21% of measurement; compounds' are untested."}, "notes": ["The surface stress is rough: in our test on one face of a metal, it went from 0.8 to 1.9 N/m with the mesh and the thickness.", "The cut breaks 17.6 Sc–In (3.14 Å), 17.6 Sc–Sc (3.14 Å) and 8.8 Sc–O (2.22 Å) bonds per nm², for the two new faces together.", "The slab's two sides differ, so its energy and stress are their means, and any pair of numbers is in the order of the terminations.", "The slab is bare and stoichiometric. A learned potential (PET-OMat) chose its cut and starting positions, from which r²SCAN relaxed it, with its middle held. A reconstruction may have been missed, and no other thickness was tried."], "values": {"mean_surface_energy_J_per_m2": 1.26, "work_function_eV": [4.33, 3.87], "mean_tensile_surface_stress_averaged_over_directions_N_per_m": 0.7, "outer_atoms_move_out_from_slab_middle_A": [{"O": -0.37}, {"In": 0.04, "Sc": 0.07}]}, "structure": {"cell": {"a": 4.434}, "sites": [["Sc", "3c", 0, 0.5, 0.5], ["In", "1a", 0, 0, 0], ["O", "1b", 0.5, 0.5, 0.5]], "relaxed_in": "r²SCAN", "starting_structure": "a calculated one, made by putting other elements into a structure from the Materials Project or the Crystallography Open Database and relaxing it with the learned potential PET-OMat", "slab": {"atoms": 30, "thickness_A": 15.4, "surface_cell": {"a": 6.27, "b": 6.27, "gamma": 60.0}}}, "ground_state": {"method": "r²SCAN", "program": "dft", "energy_above_hull_meV_per_atom": 0, "magnetic_order": "none"}, "notes_on_the_results": {"notes": ["Another cut of this face gives 1.26 J/m²."]}, "run_times": {"this_property": ["The learned potential PET-OMat, first guess at the structure, which DFT may not use (5 atoms): 10 s on 4 vCPUs (AMD EPYC).", "The learned potential PET-OMat, screening and relaxations of candidate slabs, 3 runs (at most 112 atoms): from 31 s (1 face) to 74 s (7 faces) on 16 vCPUs, summing to 2.3 min.", "r²SCAN relaxation in a fixed cell, 5 runs (cell with vacuum): from 25 s (20 atoms, 81 k-points, 4 steps) to 2.8 min (60 atoms, 24 k-points, 6 steps) on 16 vCPUs (Intel Xeon), summing to 7.0 min.", "r²SCAN single point, 7 runs: from 24 s (20 atoms, 169 k-points, cell with vacuum) to 1.7 min (60 atoms, 45 k-points, cell with vacuum) on 16 vCPUs, summing to 7.5 min.", "r²SCAN single point, 3 runs (5 atoms): from 18 s (2,535 k-points) to 46 s (2,457 k-points) on 4 vCPUs (Intel Xeon), summing to 82 s.", "Together these used 4.6 vCPU-hours.", "These runs were for 5 cuts of its faces together."]}}